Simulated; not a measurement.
{"formula": "RbMgI3", "space_group": "Pnma", "property": "lattice thermal conductivity", "of": {"temperature_K": 300}, "method": {"name": "the phonons' Boltzmann equation with three-phonon, four-phonon and isotope scattering, and wave-like tunnelling between branches, on forces from r²SCAN+rVV10", "program": "The DFT code, phono3py 4.13 and FourPhonon 1.3, with our own scripts for the force constants", "known_error": "In our test of r²SCAN near 300 K on 7 crystals with such strongly damped phonons, it was typically a factor of 1.4 from the measured value, and mostly too low."}, "notes": ["The crystal is taken as perfectly ordered, and any mixing of its elements on one kind of site, as in a solid solution, would usually lower the conductivity, and greatly if their masses differ widely.", "The conductivity is a mean over directions, for the perfect lattice as it is at 0 K, whether or not that survives to this temperature.", "The force constants were fitted to the forces in 70 randomly displaced supercells, with Born charges found by perturbation theory with r²SCAN.", "The strongest bonds set the cubic forces' share, which says little of a loosely held atom.", "The carriers' medians are weighted by the heat that each mode carries, and that of the free path needn't be the product of the other two. These medians follow whichever modes still carry the heat, so more scattering can raise them.", "The carriers' speed along a direction is only its part that way, and the figures that name no direction are of the mean.", "Branches are counted from the lowest at each wavevector.", "The phonons' mesh has 315 wavevectors, and a listed mode's share of the heat is that of all its equivalent wavevectors together. The modes nearest Γ also stand for the longer waves that the mesh misses, so their shares, and those of the lowest frequencies, depend on the mesh.", "Tunnelling between branches is in the conductivity, and is left out of the shares of the heat and of the medians.", "An element's sites are numbered in the order in which the structure lists them.", "Wavevectors q are in the reciprocal axes of the conventional cell.", "The values leave out spin–orbit coupling.", "The remaining notes are on the crystal's structure and ground state.", "The gap of a halide in r²SCAN+rVV10 is typically 25 to 35% too narrow, by our tests.", "With spin–orbit coupling a gap in r²SCAN+rVV10 is usually too narrow, so it needn't be nearer the real one than the gap without."], "caution": "Some of these results are doubtful; see the notes after them.", "structure": {"cell": {"a": 10.207, "b": 4.374, "c": 16.586}, "sites": [["Rb", "4c", 0.0639, 0.25, 0.1735], ["Mg", "4c", 0.3395, 0.25, 0.9446], ["I", "4c", 0.2208, 0.25, 0.7912], ["I", "4c", 0.3281, 0.25, 0.5047], ["I", "4c", 0.4747, 0.25, 0.1023]], "relaxed_in": "r²SCAN+rVV10", "starting_structure": "a calculated one from the Alexandria database"}, "values": {"conductivity_W_per_m_K": 0.67, "conductivity_by_axis_W_per_m_K": {"a": 0.54, "b": 1.0, "c": 0.42}, "isotopically_pure_conductivity_W_per_m_K": 0.67, "conductivity_in_100_nm_grains_W_per_m_K": 0.59, "conductivity_by_axis_within_one_100_nm_grain_W_per_m_K": {"a": 0.47, "b": 0.93, "c": 0.37}, "frequency_below_which_heat_is_carried_in_100_nm_grains_cm-1": {"50%": 33, "90%": 79}, "percent_of_heat_by_the_lowest_three_branches_in_100_nm_grains": 42, "lattice_thermal_diffusivity_mm2_per_s": 0.61, "isochoric_heat_capacity_MJ_per_m3_K": 1.09, "heat_carriers": {"median_free_path_nm": 6.6, "median_speed_km_per_s": 1.3, "median_lifetime_ps": 5.2, "percent_of_heat_capacity_that_carries_half_the_heat": 2.1}, "heat_carriers_along_the_best_direction": {"median_speed_km_per_s": 1.1, "median_lifetime_ps": 4.2, "percent_of_heat_capacity_that_carries_half_the_heat": 2.5}, "heat_carriers_along_the_worst_direction": {"median_speed_km_per_s": 1.2, "median_lifetime_ps": 9.9, "percent_of_heat_capacity_that_carries_half_the_heat": 0.3}, "frequency_below_which_heat_is_carried_cm-1": {"50%": 28, "90%": 75}, "percent_of_heat_by_frequency_cm-1": {"0 to 20": 32, "20 to 40": 32, "40 to 60": 18, "60 to 80": 10, "80 to 100": 3, "100 to 120": 0, "120 to 140": 0, "140 to 160": 1, "over 160": 4}, "percent_of_heat_by_branch": {"1": 19, "2": 14, "3": 14, "4": 6, "5": 9, "6": 3, "7 to 60": 34}, "modes_that_carry_the_most_heat": [{"branch": 3, "at": "q = (0, 1/15, 0)", "equivalent_wavevectors": 2, "frequency_cm-1": 14, "speed_km_per_s": 2.8, "lifetime_ps": 34, "percent_of_heat": 3.0}, {"branch": 3, "at": "q = (1/7, 0, 0)", "equivalent_wavevectors": 2, "frequency_cm-1": 11, "speed_km_per_s": 2.3, "lifetime_ps": 47, "percent_of_heat": 2.5}, {"branch": 5, "at": "q = (1/7, 1/15, 1/3)", "equivalent_wavevectors": 8, "frequency_cm-1": 26, "speed_km_per_s": 2.5, "lifetime_ps": 7.7, "percent_of_heat": 2.0}, {"branch": 1, "at": "q = (1/7, 1/15, 0)", "equivalent_wavevectors": 4, "frequency_cm-1": 10, "speed_km_per_s": 1.4, "lifetime_ps": 50, "percent_of_heat": 1.9}, {"branch": 5, "at": "q = (0, 1/15, 1/3)", "equivalent_wavevectors": 4, "frequency_cm-1": 23, "speed_km_per_s": 2.5, "lifetime_ps": 11, "percent_of_heat": 1.8}, {"branch": 1, "at": "q = (1/7, 1/15, 1/3)", "equivalent_wavevectors": 8, "frequency_cm-1": 13, "speed_km_per_s": 1.5, "lifetime_ps": 17, "percent_of_heat": 1.6}, {"branch": 2, "at": "q = (1/7, 1/15, 1/3)", "equivalent_wavevectors": 8, "frequency_cm-1": 15, "speed_km_per_s": 1.5, "lifetime_ps": 16, "percent_of_heat": 1.5}, {"branch": 4, "at": "q = (1/7, 0, 1/3)", "equivalent_wavevectors": 4, "frequency_cm-1": 21, "speed_km_per_s": 2.4, "lifetime_ps": 11, "percent_of_heat": 1.5}], "heat_capacity_weighted_anharmonic_linewidth_percent_of_frequency": 5.3, "cubic_forces_at_classical_thermal_displacements_percent_of_harmonic": 25, "four_phonon_percent_of_heat_carrying_phonons_scattering": 12, "tunnelling_percent_of_conductivity": 23}, "ground_state": {"method": "r²SCAN+rVV10", "program": "dft", "energy_above_hull_meV_per_atom": 0, "magnetic_order": "none"}, "notes_on_the_results": {"notes": ["The conductivity would be 13% higher without four-phonon scattering, and 2% lower in the relaxation-time approximation.", "Our own correction for the longest sound waves, which phono3py's mesh samples poorly, gives 9% of the conductivity.", "The grains' walls are taken to scatter every phonon. The conductivity in grains includes 0.15 W/(m K) of tunnelling, which was calculated again with the walls' scattering added to the modes' widths. The values by axis within one grain include tunnelling.", "Tunnelling isn't calculated again for the mean values without four-phonon scattering and with one isotope of each element, but is held at 0.15 W/(m K).", "By the fitted force constants, the lowest optical mode at Γ is 26 cm⁻¹, moving the atoms mostly along a, with 89% of its kinetic energy on I (43% on I2 and 37% on I3); and the lowest mode of the waves that double the cell, at q = (0, 0, 1/2), is 14 cm⁻¹, moving the atoms mostly along a, with 77% of its kinetic energy on I (26% on I2 and 26% on I1) and 18% on Rb. Under 40 cm⁻¹ the fit can be off by tens of cm⁻¹, and can hide a weak instability. A mode can be low because its atoms are heavy, so these shares needn't show which atom is held most loosely.", "At 300 K its phonons are strongly damped. Heat then also shifts their frequencies, which is left out, and can change the value by a third or more.", "A separate calculation of its harmonic spectrum, by frozen waves, found no imaginary mode at its own wavevectors.", "The remaining notes are on the crystal's structure and ground state.", "Only estimates put some other structures of this formula higher, so one may still be lower. They rest partly on a stored DFT result in the DFT code's r²SCAN, shifted by a fit to the scale of the DFT code's r²SCAN+rVV10, and partly on structures that a learned potential relaxed, and DFT didn't.", "The ground state's band edges weren't searched for again with spin–orbit coupling, so its gap with that may be too wide."]}, "run_times": {"this_property": ["Drawing of randomly displaced supercells: 1 s on 4 vCPUs (AMD EPYC).", "r²SCAN+rVV10 single point, 74 runs: from 8 s (60 atoms, 3 k-points) to 54 s (100 atoms, 2 k-points) on 16 vCPUs, summing to 33 min.", "r²SCAN DFPT permittivity and Born charges with their ground state (20 atoms, 16 k-points, further k-points of its own for the field's response): 57 s on 16 vCPUs (Intel Xeon).", "phono3py and FourPhonon, phonon Boltzmann transport with three-phonon scattering and randomly sampled four-phonon processes, after a fit of force constants to given forces (20 atoms, 315 three-phonon q-points): 4.6 min on 16 vCPUs (AMD EPYC).", "Together these used 10 vCPU-hours."]}}